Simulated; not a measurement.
{"formula": "CeFe4P12", "space_group": "Im-3", "property": "the gap and the moments in a hybrid functional", "method": {"name": "a hybrid functional, starting from the crystal as relaxed in r²SCAN", "program": "dft", "settings": {"hybrid": "PBE0"}, "run_in": "PBE0", "as_run": ["The DFT code calculated the crystal as relaxed in r²SCAN, with no atom moved, in PBE0, which has 25% exact exchange at every range, with the rest of exchange and correlation from PBE."], "in_general": "Bands and any moments are made self-consistent in the hybrid from the ground state's magnetic order, with atoms held and without spin–orbit coupling. The less a crystal screens, the more exact exchange it needs. In our tests against 125 nonmagnetic solids' measured gaps, HSE06 was mostly nearer where PBE0 gave under 5 eV, which averaged 0.5 too wide. PBE0 was nearer above. Beyond 6.5 eV both fell short. The DFT code gives the levels and the moments, and our own scripts find the band edges among them.", "caveats": ["If this gap lies between the filled and the empty d levels of Fe, a hybrid may overstate it, since in pyrite HSE06 sets such levels over 1 eV farther apart than GW does (Zhang and Jiang, 2021, Front. Chem. 9, 747972)."]}, "notes": ["The DFT code calculated the crystal as relaxed in r²SCAN, with no atom moved, in PBE0, which has 25% exact exchange at every range, with the rest of exchange and correlation from PBE."], "values": {"band_gap_by_PBE0_in_eV": 1.84}, "structure": {"cell": {"a": 7.761}, "sites": [["Ce", "2a", 0, 0, 0], ["Fe", "8c", 0.25, 0.25, 0.25], ["P", "24g", 0, 0.151, 0.3513]], "relaxed_in": "r²SCAN", "starting_structure": "a calculated one from the Materials Project"}, "notes_on_the_results": {"notes": ["Band gap (PBE0): 1.84 eV, indirect, from Γ to H. The least direct gap is 2.21 eV, at Γ. If this gap lies between the filled and the empty d levels of Fe, a hybrid may overstate it, since in pyrite HSE06 sets such levels over 1 eV farther apart than GW does (Zhang and Jiang, 2021, Front. Chem. 9, 747972). r²SCAN's own gap is 0.55 eV, from Γ to a point near k = (0.46, 0, 0.32), and its least direct gap is 0.60 eV. Here k is in the reciprocal axes of the conventional cell."]}, "run_times": {"this_calculation": ["PBE0 single point (17 atoms, 4×4×4 k-mesh): 21 s on 16 vCPUs (AMD EPYC).", "PBE0 single point with band energies (17 atoms, 4×4×4 k-mesh, bands at 1 k-point): 64 s on 16 vCPUs (Intel Xeon).", "Together these used 23 vCPU-minutes."]}}